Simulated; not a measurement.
{"formula": "SrCa4O5", "space_group": "C2/m", "property": "point defect", "of": {"defect": "La on Ca's site", "site": ["Ca", "4i", 0.399, 0, 0.5952]}, "method": {"name": "DD-RSH-CAM supercell at one k-point, with the atoms held where r²SCAN left them after a search in PBEsol, and corrected for its size", "program": "VASP 6.6.1, with our DFT code for the band gap and the permittivities, and pydefect 0.10.1 for the correction", "known_error": "Seventeen donors' levels were 0.19 eV from measured ones on average, but the six deeper than 0.1 eV were 0.4 off and the worst 1.7."}, "notes": ["Charges from +1 to −1 were calculated, in a supercell of 80 atoms whose images lie 10.9 Å apart. There, at one mean-value k-point, away from Γ, VASP relaxed eleven defect structures with PBEsol, and then, with r²SCAN, the best at each charge that the defect held. A relaxation stops, often at its first step in the second functional, once it is predicted to gain under 4 meV more in the first or 8 meV in the second, and that gain is counted. One that runs out of steps may have up to 50 meV left. The size correction (after Kumagai and Oba) uses a static permittivity of 15.0 to 16.1 by axis. Of two sites it is on the one that is lowest at a charge of +1, by 0.00 eV in PBEsol. Its other charges were started only there, and on another site its levels may differ.", "Only the nearest neighbours are listed, so longer bonds may be left out.", "In our tests on nine oxides of Zn, Cd or main-group metals, DD-RSH-CAM's gap was always wider than the measured one, by 0.7 eV on average. So this gap may be too wide, and levels may lie nearer one edge or both than is given.", "The remaining notes are on the crystal's structure and ground state.", "The gap in r²SCAN is typically 20 to 30% too narrow, by our tests."], "caution": "Some of these results are doubtful; see the notes after them.", "values": {"host_band_gap_eV": 6.85, "stable_charges": null, "transition_levels": [{"charges": "+1/0", "above_valence_band_eV": null, "below_conduction_band_eV": null}]}, "structure": {"cell": {"a": 11.429, "b": 3.44, "c": 8.452, "beta": 119.49}, "sites": [["Sr", "2a", 0, 0, 0], ["Ca", "4i", 0.1979, 0, 0.7962], ["Ca", "4i", 0.399, 0, 0.5952], ["O", "2c", 0, 0, 0.5], ["O", "4i", 0.2039, 0, 0.3082], ["O", "4i", 0.3951, 0, 0.1074]], "relaxed_in": "r²SCAN", "starting_structure": "a calculated one from the Alexandria database"}, "ground_state": {"method": "r²SCAN", "program": "our DFT code", "energy_above_hull_meV_per_atom": 20, "magnetic_order": "none"}, "notes_on_the_results": {"notes": ["VASP then ran DD-RSH-CAM on two of the defect's structures and on the perfect cell, with the atoms held. Those are the states that were stable in r²SCAN or might become so, with any other spin that lay lowest in PBEsol but that neither of the two could hold, and the hybrid hasn't tested any other charge. The valence-band top is the perfect cell's highest level, moved by r²SCAN's step from its k-point to the true top, and the gap of 6.8 eV is DD-RSH-CAM's by our DFT code. DD-RSH-CAM's share of exact exchange falls from 100% at short range to 28% at long range, which is the inverse of the crystal's electronic permittivity, and is half way between at 0.3 Å.", "The study in r²SCAN has these doubts. At a charge of 0 the electron settles on La, whose empty 4f levels r²SCAN puts too low, so that charge's energy and levels aren't settled. The hybrid ran only on its structures, so a level beside a charge of 0 isn't settled here either.", "As the Fermi level rises through the gap, the defect's charge seems to go from +1 to 0. (+1/0) isn't settled, and came out 6.21 eV above the valence-band top and 0.63 eV below the conduction-band bottom. No negative state was found to be stable in the gap (but no starting structure put a second electron into the first one's distortion).", "Counting from the valence-band top, the study from r²SCAN's energies, in HSE06's gap of 5.2 eV, has (+1/0) at 4.76 eV. That puts (+1/0) 0.40 eV below HSE06's conduction-band bottom. That study's energy at a charge of 0 isn't plain r²SCAN's, whose self-interaction tends to spread a carrier. The trapped electron's energy is taken from its orbital, as calculated in the same structure without that carrier. Not all of that study's levels are settled.", "At a charge of +1, it has 6 O at 2.38 to 2.45 Å, where Ca had 6 O at 2.35 to 2.46 Å. At a charge of 0, with one unpaired electron and 47% of the atoms' spin on one La, it has 6 O at 2.42 to 2.50 Å, where Ca had 6 O at 2.35 to 2.46 Å.", "With self-interaction taken out, the study in r²SCAN traps an electron 0.40 eV from the conduction-band bottom, at a charge of 0. Methods can differ by half an eV or more on such a carrier, even on one structure.", "Where La has a partly filled d or f shell, its levels are less sure, since its structures and spins come from semilocal functionals, and a hybrid too can misplace such a shell. At a charge of −1 the extra electrons spread widely from each of the search's usual starting structures that settled in PBEsol, whose conduction band lies too low. So four distorted starting structures were relaxed again at a k-point where that band lies 0.59 eV higher. None gave a settled structure with those electrons localised in the gap. A DX centre isn't ruled out."]}, "run_times": {"this_property": ["Our DFT code, r²SCAN DFPT permittivity and Born charges with their ground state (10 atoms, 81 k-points, further k-points of its own for the field's response): 9 s on 16 vCPUs (AMD EPYC).", "Our DFT code, RPA@r²SCAN dielectric matrix at one q-point with its ground state (10 atoms, 3 k-points, 1,298 empty bands, 150 eV screening cutoff): 12 s on 16 vCPUs (AMD EPYC).", "Our DFT code, DD-RSH-CAM single point (10 atoms, 36 k-points): 21 s on 16 vCPUs (AMD EPYC).", "Our DFT code, r²SCAN single point (10 atoms, 81 k-points): 8 s on 4 vCPUs (AMD EPYC).", "Our DFT code, HSE06 single point (10 atoms, 36 k-points): 27 s on 16 vCPUs (AMD EPYC).", "Our DFT code, r²SCAN single point with band energies (10 atoms, 144 k-points, bands at 4 k-points): 10 s on 4 vCPUs (AMD EPYC).", "Our DFT code, r²SCAN DFPT Γ-point phonons, permittivity and Born charges with their ground state (10 atoms, 81 k-points, further k-points of its own for the field's response): 19 s on 16 vCPUs (AMD EPYC).", "pydefect, finite-size charge corrections, 18 runs: 1 to 3 s each on 4 vCPUs, summing to 39 s.", "Its runs, timed or not, include those on the perfect crystal, and the semilocal search for the defect's structures."]}}